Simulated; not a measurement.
{"formula": "CsErZnSe3", "space_group": "Cmcm", "property": "point defect", "of": {"defect": "Mn on Zn's site"}, "method": {"name": "DD-RSH-CAM supercell at one k-point, with the atoms held where r²SCAN+rVV10 left them after a search in PBEsol, and corrected for its size", "program": "VASP 6.6.1, with our DFT code for the band gap and the permittivities, and pydefect 0.10.1 for the correction", "known_error": "Only four levels of V to Ni in semiconductors were checked, which were 0.5 eV from measured ones on average and up to 1.2."}, "notes": ["Charges from +3 to −3 were calculated, in a supercell of 48 atoms whose images lie 10.0 Å apart. There, at one mean-value k-point, away from Γ, VASP relaxed 39 defect structures with PBEsol, and then, with r²SCAN+rVV10, the best at each charge that the defect held. A relaxation stops, often at its first step in the second functional, once it is predicted to gain under 4 meV more in the first or 8 meV in the second, and that gain is counted. One that runs out of steps may have up to 50 meV left. The size correction (after Kumagai and Oba) uses a static permittivity of 6.7 to 12.3 by axis.", "Where Mn has a partly filled d or f shell, its levels are less sure, since its structures and spins come from semilocal functionals, and a hybrid too can misplace such a shell.", "Only the nearest neighbours are listed, so longer bonds may be left out.", "The remaining notes are on the crystal's structure and ground state.", "Er is calculated as trivalent, with its 4f electrons held in the core, so their moment and levels are left out. Its PAW file is pslibrary's, regenerated with an added f projector that was set by agreement with VASP.", "The gap in r²SCAN+rVV10 is usually too narrow, but the 4f levels that are left out, above all Pr's and Tb's, can really lie inside a wide gap, and make the real one narrower still."], "caution": "Some of these results are doubtful; see the notes after them.", "values": {"host_band_gap_eV": 3.64, "stable_charges": [0], "transition_levels": []}, "structure": {"cell": {"a": 4.092, "b": 15.799, "c": 10.8}, "sites": [["Cs", "4c", 0, 0.2587, 0.25], ["Er", "4a", 0, 0, 0], ["Zn", "4c", 0, 0.5407, 0.25], ["Se", "4c", 0, 0.946, 0.25], ["Se", "8f", 0, 0.3817, 0.5564]], "relaxed_in": "r²SCAN+rVV10", "starting_structure": "a measured one from the Crystallography Open Database"}, "ground_state": {"method": "r²SCAN+rVV10", "program": "our DFT code", "energy_above_hull_meV_per_atom": 0, "magnetic_order_without_4f_moments": "none"}, "notes_on_the_results": {"notes": ["VASP then ran DD-RSH-CAM on six of the defect's structures and on the perfect cell, with the atoms held. Those are the states that were stable in r²SCAN or might become so, with any other spin that lay lowest in PBEsol but that neither of the two could hold, and the hybrid hasn't tested any other charge. The valence-band top is the perfect cell's highest level, moved by r²SCAN's step from its k-point to the true top, and the gap of 3.6 eV is DD-RSH-CAM's by our DFT code. The 4f electrons of Er are held in the core, so any band edge, level or trapping that they would bring is left out. DD-RSH-CAM's share of exact exchange falls from 100% at short range to 20% at long range, which is the inverse of the crystal's electronic permittivity, and is half way between at 0.4 Å.", "The defect is neutral at every Fermi level, with no level found in the gap. No positive state was found to be stable in the gap (though the crossing (+1/0) lies only 0.15 eV inside the valence band). No negative state was found to be stable in the gap (though the crossing (0/−1) lies only 0.15 eV inside the conduction band).", "Counting from the valence-band top, the study from r²SCAN+rVV10's energies, in HSE06's gap of 3.0 eV, has (+1/0) at 0.12 eV; (0/−1) at 2.78 eV. That puts (+1/0) 2.92 eV and (0/−1) 0.27 eV below HSE06's conduction-band bottom.", "At a charge of 0, with five unpaired electrons and 99% of the atoms' spin on one Mn, it has 4 Se at 2.49 to 2.57 Å, where Zn had 4 Se at 2.42 to 2.54 Å.", "In DD-RSH-CAM some of the charge is in a band at a charge of +3, so that state is left out.", "At a charge of −1, DD-RSH-CAM leaves a force of 0.8 eV/Å, net of any in the perfect cell, on an atom of a localised state that misses being stable by 0.15 eV, so that state might gain up to some tenths of an eV by relaxing."]}, "run_times": {"this_property": ["Our DFT code, r²SCAN DFPT permittivity and Born charges with their ground state (12 atoms, 81 k-points, 768-point k-mesh for the field's response in a reduced basis): 7.6 min on 16 vCPUs (Intel Xeon).", "Our DFT code, RPA@r²SCAN dielectric matrix at one q-point with its ground state (12 atoms, 3 k-points, 1,456 empty bands, 150 eV screening cutoff): 38 s on 16 vCPUs (AMD EPYC).", "Our DFT code, DD-RSH-CAM single point (12 atoms, 48 k-points): 2.2 min on 16 vCPUs (AMD EPYC).", "Our DFT code, DD-RSH-CAM's screened stand-in single point with band energies (12 atoms, 48 k-points, bands at 1 k-point): 3.1 min on 16 vCPUs (Intel Xeon).", "Our DFT code, r²SCAN single point, 2 runs (12 atoms): 16 s (48 k-points) and 25 s (120 k-points) on 4 vCPUs (Intel Xeon).", "Our DFT code, r²SCAN single point with band energies (12 atoms, 48 k-points, bands at 49 k-points): 9 s on 16 vCPUs (AMD EPYC).", "Our DFT code, r²SCAN single point with band energies (12 atoms, 48 k-points, bands at 8 k-points): 17 s on 4 vCPUs (Intel Xeon).", "Our DFT code, HSE06 single point with band energies (12 atoms, 48 k-points, bands at 1 k-point): 5.4 min on 16 vCPUs (Intel Xeon).", "Our DFT code, r²SCAN single point with band energies (12 atoms, 81 k-points, bands at 4 k-points): 59 s on 4 vCPUs (Intel Xeon).", "Our DFT code, r²SCAN DFPT Γ-point phonons, permittivity and Born charges with their ground state (12 atoms, 81 k-points, 768-point k-mesh for the field's response in a reduced basis): 32 min on 16 vCPUs (Intel Xeon).", "pydefect, finite-size charge corrections, 46 runs: 1 to 4 s each on 4 vCPUs (AMD EPYC), summing to 1.9 min.", "Its runs, timed or not, include those on the perfect crystal, and the semilocal search for the defect's structures."]}}